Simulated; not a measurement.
{"formula": "HfAuB", "space_group": "Cmcm", "property": "plasma frequency and Fermi velocity", "method": {"name": "r²SCAN", "program": "The DFT code and BoltzTraP2 26.3.1", "known_error": "In our tests on 28 metals, its plasma frequencies missed the measured ones by 13% in the median and were mostly too high, most of all in the magnets Fe and FeSn, at 1.7 and 2.6 times the measured."}, "notes": ["BoltzTraP2 interpolated the bands from 402 irreducible k-points. The sums over the Fermi surface are at 300 K, without spin–orbit coupling. The plasma frequency is Drude's, unscreened. All electrons are taken to have one mean free path λ, which isn't calculated. Correlations that make electrons heavier are left out."], "structure": {"cell": {"a": 3.569, "b": 14.649, "c": 3.218}, "sites": [["Hf", "4c", 0, 0.0889, 0.25], ["Au", "4c", 0, 0.3016, 0.25], ["B", "4c", 0, 0.4714, 0.25]], "relaxed_in": "r²SCAN", "starting_structure": "a calculated one from the Alexandria database"}, "values": {"plasma_frequency_eV": 4.4, "rms_fermi_velocity_1e5_m_per_s": 6.9, "resistivity_times_mean_free_path_1e-16_ohm_m2": 18.3, "lowest_plasma_frequency_eV": 2.21, "highest_plasma_frequency_eV": 5.44, "resistivity_times_mean_free_path_along_best_axis_1e-16_ohm_m2": 11.7, "resistivity_times_mean_free_path_along_worst_axis_1e-16_ohm_m2": 69.2}, "ground_state": {"method": "r²SCAN", "program": "dft", "energy_above_hull_meV_per_atom": 77, "magnetic_order": "none"}, "notes_on_the_results": {"notes": ["The plasma frequency is 5.44 eV along a, 4.86 along c and 2.21 along b, with a root mean square of 4.40. On their own k-mesh, these sums have 0.22 states per eV and atom at the Fermi level.", "The resistivity times λ is 11.7 × 10⁻¹⁶ Ω m² along a, 15.6 along c and 69.2 along b, with a harmonic mean of 18.3."]}, "run_times": {"this_property": ["r²SCAN single point with band energies, 2 runs (6 atoms, 512 k-points): 19 s (bands at 162 k-points) and 30 s (bands at 320 k-points) on 4 vCPUs.", "r²SCAN single point with band energies (6 atoms, 512 k-points, bands at 402 k-points): 11 s on 16 vCPUs (AMD EPYC).", "BoltzTraP2, band interpolation and Boltzmann transport, 2 runs (6 atoms, 4 bands): 8 s (162 irreducible k-points) and 12 s (402 irreducible k-points) on 4 vCPUs (AMD EPYC).", "Together these used 7.5 vCPU-minutes."]}}